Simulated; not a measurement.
{"formula": "BaP", "space_group": "Pbca", "property": "electric field gradients and quadrupole couplings", "method": {"name": "r²SCAN+rVV10", "program": "dft", "known_error": "In our tests on 74 crystals, 83 quadrupole couplings of various elements lay typically 10% from the measured ones, and within 25% four times in five, though small ones can be far off."}, "notes": ["The gradients are for atoms at rest. Vzz is the tensor's principal value of largest size. A coupling is the size of eQVzz/h, for the isotope's tabulated quadrupole moment Q (Stone, IAEA, INDC(NDS)-0833, 2021)."], "caution": "The crystal's structure or ground state is in some doubt; see the notes after the results.", "structure": {"cell": {"a": 6.008, "b": 8.363, "c": 10.307}, "sites": [["Ba", "8c", 0.1108, 0.1797, 0.1269], ["P", "8c", 0.1113, 0.0319, 0.4177]], "relaxed_in": "r²SCAN+rVV10", "starting_structure": "a calculated one from the Alexandria database"}, "values": {"sites": {"Ba": {"Vzz_1e21_V_per_m2": 9.05, "asymmetry": 0.22, "Vzz_axis": "at 80° to its shortest bond (to P)", "isotope": "137Ba", "quadrupole_coupling_size_MHz": 51.7, "highest_NQR_line_MHz": 26.0}, "P": {"Vzz_1e21_V_per_m2": 9.47, "asymmetry": 0.18}}}, "ground_state": {"method": "r²SCAN+rVV10", "program": "dft", "energy_above_hull_meV_per_atom": 20, "magnetic_order": "none"}, "notes_on_the_results": {"notes": ["The remaining notes are on the crystal's structure and ground state.", "Another structure of this formula, one built by analogy with a form of SrP, in space group P-62m, lies 17 meV per atom below the crystal.", "At its size, the gap in r²SCAN+rVV10 is typically 20 to 40% too narrow, by our tests, and can be under half the real one."]}, "run_times": {"this_property": ["r²SCAN+rVV10 single point with electric field gradients (16 atoms, 72 k-points): 31 s on 4 vCPUs (AMD EPYC)."]}}